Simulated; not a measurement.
{"molecule": "In(NCO)3", "what": "The cross section and rate for the ionisation of tris(isocyanato)indium by electrons, with its polarisability, in the gas", "formula": "C3InN3O3", "ligands": {"NCO": "isocyanato"}, "about": "Each species is calculated as one molecule in vacuum, in its lowest form found. Molecules are chosen to fill series, and some have never been made.", "series": ["The ions of M(NCO)3, in the gas", "The ions of InX3, in the gas", "The ions of InMe₃₋ₙ(NCO)ₙ, in the gas", "The ions of In(NCO)ₙ, in the gas"], "method": {"structure": "The lowest form found of the neutral, a singlet, from starts that the learned potential OrbMol-v2 proposed. It was relaxed in ωB97X-D3(BJ), in PySCF.", "cross_section": "The binary-encounter-Bethe (BEB) model of Kim and Rudd (Phys. Rev. A 50, 3954), a formula with no fitted constant, on the binding and kinetic energies of Hartree–Fock orbitals from PySCF 2.15.1. Those are in def2-TZVP. The level with the largest share (94%) of the orbital that ωB97X-D3(BJ)'s ion lacks is moved to ωB97M-V's vertical ionisation energy, as is any that lies above that, and the others keep Hartree–Fock's energies, which are often too deep. The rates depend strongly on those levels, so they're rougher than the peak. It's the total over all the ions that a collision gives, but leaves out excitation followed by autoionisation. Orbitals of like energies are listed together. Atoms beyond Ne have that basis uncontracted, and SBKJC core potentials, after Huo and Kim (Chem. Phys. Lett. 319, 576). Ionisation from those cores is left out.", "on_G₀W₀'s_levels": "The same sum, on ωB97X-D3(BJ)'s orbitals in that basis, with their binding energies from PySCF's G₀W₀ (density-fitted, by analytic continuation), and with no level moved. Each estimates a band of the photoelectron spectrum, without spin–orbit coupling, though beyond about 20 eV a real band often breaks up into satellites. Levels that DFT puts deeper than 40 eV only keep DFT's energies, and are marked so. A level's make-up is Löwdin's, in the free atoms' orbitals.", "dipole_and_polarisability": "ωB97M-V without its VV10 term, in PySCF, with all electrons in x2c-TZVPPall and diffuse functions. The polarisability is the electronic part alone, from the dipole in small static fields."}, "checks_against_measurements": ["On 13 measured peak cross sections of main-group molecules (etchants, CO2 and halides of Si, Ga, Ge and Sn), BEB on Hartree–Fock's levels is off by a mean of 1.54 Å² (20.6%), and it misses the limits that were set beforehand (20% in values, 50% in their differences, and 85% of those with the right sign). Its mean signed error is -9.8%, and its largest is 3.71 Å². Its differences between related molecules are 38% off, and 10 of the 11 that are clearly not zero have the right sign. On those 13, BEB on G₀W₀'s levels is off by 22.7%, and misses the limits too. On 7 more (alcohols, oxides of nitrogen and C2H2), which are too few to judge, the two are off by 12.5% and 20.6%, or 16.1% and 19.5% with a rough value for SiMe4.", "The rates, and the cross sections away from the peak, aren't checked.", "On 240 measured photoelectron bands up to 20 eV, of 50 small closed-shell molecules with no metal (matched in order), G₀W₀ is off by a mean of 0.24 eV (1.6%) and at most 1.0 eV, which passes the limit of 3% that was set beforehand. On 58 measured first bands of closed shells, many with heavy atoms, G₀W₀ is off by a mean of 0.15 eV (1.3%) and at most 0.5 eV, which passes the limit of 3% that was set beforehand. Radicals' aren't checked.", "On 16 measured polarisabilities (of hydrides, halides, three metallocenes and OsO4), ωB97M-V is off by a mean of 0.31 Å³ (3.6%), which passes the limit of 6% that was set beforehand, as do its trends. It had no case like this one, so this counts as unchecked."], "vertical_ionisation_energy_eV": {"ωB97M-V": 11.29, "PBE0-D3(BJ)": 10.7, "r²SCAN-D4": 10.25, "B2GP-PLYP-D3(BJ)": 11.42}, "Hartree–Fock_orbitals_[binding_eV,kinetic_eV,electrons]": [[12.4, 50.8, 4, "moved to the ionisation energy"], [12.6, 52.2, 4], [12.9, 49.3, 4], [17.7, 50.9, 6], [17.9, 46.7, 6], [18.3, 51.7, 4], [19.6, 60.0, 2], [20.4, 70.9, 4], [21.0, 56.8, 2], [30.3, 119.1, 10], [34.2, 61.0, 6], [40.1, 75.1, 6], [99.7, 89.6, 6], [146.9, 59.6, 2], [310.5, 435.9, 6], [424.4, 601.9, 6], [561.0, 794.4, 6]], "BEB_cross_section_Å²": {"12 eV": 0.103, "15 eV": 1.07, "20 eV": 3.19, "30 eV": 7.73, "50 eV": 12.6, "70 eV": 14.4, "100 eV": 14.9, "200 eV": 13.0, "500 eV": 8.28, "1000 eV": 5.2}, "its_peak": {"eV": 97, "Å²": 14.9}, "BEB_rate_coefficient_for_Maxwellian_electrons_m³_per_s": {"kT = 2 eV": {"value": 1.4e-16, "with_the_methods'_highest_and_lowest_ionisation_energies": [1.3e-16, 2.1e-16]}, "kT = 3 eV": {"value": 1.5e-15, "with_the_methods'_highest_and_lowest_ionisation_energies": [1.4e-15, 1.9e-15]}, "kT = 5 eV": {"value": 1.2e-14, "with_the_methods'_highest_and_lowest_ionisation_energies": [1.2e-14, 1.4e-14]}, "kT = 10 eV": {"value": 7.6e-14, "with_the_methods'_highest_and_lowest_ionisation_energies": [7.6e-14, 8.2e-14]}}, "on_G₀W₀'s_levels": {"G₀W₀_levels_[binding_eV,kinetic_eV,electrons,make-up]": [[11.6, 55.1, 8, "58% N 2p, 38% O 2p"], [12.0, 52.4, 4, "55% N 2p, 38% O 2p"], [15.8, 56.3, 4, "34% N 2p, 29% O 2p"], [16.2, 46.8, 8, "41% O 2p, 37% C 2p"], [16.5, 50.2, 4, "32% N 2p, 31% O 2p"], [17.5, 68.3, 2, "63% O 2p"], [17.9, 70.9, 4, "51% O 2p, 20% O 2s"], [18.8, 48.5, 2, "46% N 2p, 23% In 5s"], [26.5, 117.3, 10, "93% In 4d"], [29.1, 62.6, 6, "44% N 2s, 25% C 2p"], [34.2, 76.3, 6, "55% O 2s"], [87.3, 89.8, 6, "100% In 4p", "DFT's"], [130.4, 60.4, 2, "99% In 4s", "DFT's"], [283.6, 435.2, 6, "99% C 1s", "DFT's"], [393.1, 601.3, 6, "100% N 1s", "DFT's"], [524.4, 793.7, 6, "100% O 1s", "DFT's"]], "BEB_cross_section_Å²": {"12 eV": 0.12, "15 eV": 1.33, "20 eV": 4.25, "30 eV": 9.4, "50 eV": 14.8, "70 eV": 16.7, "100 eV": 17.1, "200 eV": 14.8, "500 eV": 9.32, "1000 eV": 5.83}, "its_peak": {"eV": 94, "Å²": 17.1}, "BEB_rate_coefficient_for_Maxwellian_electrons_m³_per_s": {"kT = 2 eV": 1.9e-16, "kT = 3 eV": 1.9e-15, "kT = 5 eV": 1.5e-14, "kT = 10 eV": 9.3e-14}, "agreement": "Its first level, at 11.46 eV, is 2% above ωB97M-V's vertical ionisation energy. Its peak is 15% above that on Hartree–Fock's levels, and its rate at kT = 3 eV is 30% above theirs."}, "in_ωB97M-V": {"dipole_moment_D": 0.01, "mean_polarisability_Å³": 13.9}, "atoms_in_ωB97X-D3(BJ)_Å": "In 0.000 0.000 0.000; O -3.112 0.200 -2.607; C -2.171 0.477 -1.978; N -1.197 0.837 -1.362; O 2.532 3.157 0.378; C 2.030 2.114 0.513; N 1.567 1.015 0.707; O 0.578 -3.364 2.211; C 0.139 -2.593 1.455; N -0.373 -1.849 0.653", "run_times": ["ωB97X-D3(BJ) relaxations of a neutral species, with its vibrations, and its single points in four functionals and with spin–orbit coupling, and its ions at that structure, its Hartree–Fock orbitals and its dipole in small fields, in PySCF (10 atoms): 1,097 s on 8 vCPUs (AMD EPYC).", "ωB97X-D3(BJ) single points of a neutral and its cation, with the neutral's Hartree–Fock orbitals and G0W0 levels, in PySCF (10 atoms): 100 s on 8 vCPUs (AMD EPYC)."]}